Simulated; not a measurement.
{"formula": "Sr2YBiO6", "space_group": "Fm-3m", "property": "refractive index and optical absorption", "method": {"name": "r²SCAN by independent particles, moved to HSE06's gap, without excitons, local fields, phonons or spin–orbit coupling", "program": "dft", "known_error": "In our tests on 54 crystals with direct gaps over 1.2 eV, it missed the refractive index measured below the gap by 3% on average, while Abbe numbers were about a quarter too high, and absorption near the edge was often only half the measured."}, "notes": ["If p, d or f levels of Bi form a band edge, spin–orbit coupling mixes them, which can brighten a weak or forbidden transition, though not one that parity forbids.", "The remaining notes are on the crystal's structure and ground state.", "The gap in r²SCAN is typically 20 to 30% too narrow, by our tests."], "values": {"refractive_index_at_long_wavelengths": 1.94, "electronic_permittivity": 3.76, "refractive_index_at_589_nm": 1.98, "abbe_number": 31, "onset_of_direct_absorption_at_1_per_μm_eV": 4.82, "onset_above_band_gap_eV": 0.76, "onset_of_direct_absorption_at_10_per_μm_eV": 5.04, "direct_absorption_at_589_nm_per_μm": 0, "efficiency_of_an_ideal_solar_cell_0.5_μm_thick_by_direct_absorption_percent": 0.0}, "structure": {"cell": {"a": 8.49}, "sites": [["Sr", "8c", 0.25, 0.25, 0.25], ["Y", "4a", 0, 0, 0], ["Bi", "4b", 0.5, 0.5, 0.5], ["O", "24e", 0.2569, 0, 0]], "relaxed_in": "r²SCAN", "starting_structure": "a calculated one from the Materials Project"}, "ground_state": {"method": "r²SCAN", "program": "dft", "energy_above_hull_meV_per_atom": 93, "magnetic_order": "none"}, "notes_on_the_results": {"notes": ["Every transition is moved up by 0.98 eV, which makes the least direct gap 4.06 eV, as in HSE06. That is also its band gap.", "The transition across r²SCAN's least direct gap, at Γ, is forbidden or nearly so: its Kane energy 2|p|²/m is under 0.01 eV. The first transition at that point whose mean Kane energy is 1 eV or more lies 0.76 eV higher.", "Direct absorption that is under 1 per μm, but can still matter in a thick piece, begins at the least direct gap of 4.06 eV.", "Up to 11 eV, the mean ε₂, smoothed by 0.1 eV, has peaks of 4.6 at 5.3 eV and 7.5 at 8.1 eV.", "The onsets share the error of HSE06's gap. In our tests on crystals other than halides to which it gave 4 to 6 eV, HSE06 missed 14 measured band gaps by 0.4 eV on average, nearly always too narrow, and 28 edges of absorption by as much, either way.", "The remaining notes are on the crystal's structure and ground state.", "The crystal lies 93 meV per atom above another structure of this formula, one built by analogy with a form of Sr₂DyBiO₆, in space group P2_1/c."]}, "run_times": {"this_property": ["HSE06 single point with band energies (10 atoms, 3×3×3 k-mesh, bands at 3 k-points): 8 s on 16 vCPUs (Intel Xeon).", "r²SCAN single point with independent-particle optics (10 atoms, 5×5×5 k-mesh, 89 bands, k·p interpolation between the k-points): 33 s on 4 vCPUs (Intel Xeon).", "r²SCAN single point with independent-particle optics (10 atoms, 5×5×5 k-mesh, 1 k-point for the optics, 32 empty bands): 8 s on 4 vCPUs (Intel Xeon).", "Together these used 4.9 vCPU-minutes."]}}